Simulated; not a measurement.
{"formula": "WIr3", "space_group": "Pmmn", "property": "plasma frequency and Fermi velocity", "method": {"name": "r²SCAN", "program": "The DFT code and BoltzTraP2 26.3.1", "known_error": "In our tests on 28 metals, its plasma frequencies missed the measured ones by 13% in the median and were mostly too high, most of all in the magnets Fe and FeSn, at 1.7 and 2.6 times the measured."}, "notes": ["BoltzTraP2 interpolated the bands from 300 irreducible k-points. The sums over the Fermi surface are at 300 K, without spin–orbit coupling. The plasma frequency is Drude's, unscreened. All electrons are taken to have one mean free path λ, which isn't calculated. Correlations that make electrons heavier are left out."], "structure": {"origin_choice": 2, "cell": {"a": 4.365, "b": 5.522, "c": 4.808}, "sites": [["W", "2a", 0.25, 0.25, 0.1688], ["Ir", "2b", 0.25, 0.75, 0.1655], ["Ir", "4e", 0.25, 0.0051, 0.6705]], "relaxed_in": "r²SCAN", "starting_structure": "a calculated one from the Alexandria database"}, "values": {"plasma_frequency_eV": 4.36, "rms_fermi_velocity_1e5_m_per_s": 4.56, "resistivity_times_mean_free_path_1e-16_ohm_m2": 12.4, "lowest_plasma_frequency_eV": 4.24, "highest_plasma_frequency_eV": 4.46, "resistivity_times_mean_free_path_along_best_axis_1e-16_ohm_m2": 11.9, "resistivity_times_mean_free_path_along_worst_axis_1e-16_ohm_m2": 12.8}, "ground_state": {"method": "r²SCAN", "program": "dft", "energy_above_hull_meV_per_atom": 28, "magnetic_order": "none"}, "notes_on_the_results": {"notes": ["The plasma frequency is 4.46 eV along b, 4.37 along c and 4.24 along a, with a root mean square of 4.36. On their own k-mesh, these sums have 0.51 states per eV and atom at the Fermi level.", "The resistivity times λ is 11.9 × 10⁻¹⁶ Ω m² along a, 12.5 along c and 12.8 along b, with a harmonic mean of 12.4.", "The remaining notes are on the crystal's structure and ground state.", "The crystal lies 28 meV per atom above another structure of this formula, a measured one (COD 1538094) in space group P6_3/mmc."]}, "run_times": {"this_property": ["r²SCAN single point with band energies (8 atoms, 360 k-points, bands at 112 k-points): 29 s on 4 vCPUs (Intel Xeon).", "r²SCAN single point with band energies, 2 runs (8 atoms, 360 k-points): 8 s (bands at 320 k-points) and 12 s (bands at 300 k-points) on 16 vCPUs.", "BoltzTraP2, band interpolation and Boltzmann transport, 2 runs (8 atoms, 6 bands): 5 s (112 irreducible k-points) and 5 s (300 irreducible k-points) on 4 vCPUs (Intel Xeon).", "Together these used 7.9 vCPU-minutes."]}}